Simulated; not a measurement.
{"material": "amorphous As₃₃Se₄₃S₂₄", "family": "selector and phase-change alloys", "design": {"base": "Se", "second": "As", "second_percent": 33, "third": "S", "third_percent": 24, "fourth": null, "fourth_percent": 0}, "nominal_atomic_percent": {"As": 33.0, "S": 24.0, "Se": 43.0}, "method": "One cell of this glass, which learned potentials quenched from the melt and DFT then relaxed. One cell's values scatter about the glass's. The melts were cooled under a load, which was chosen to bring six trial glasses near their measured densities. So fast a quench leaves more disorder than a real glass has, and the composition may really crystallise or unmix. VASP then calculated the cells in r²SCAN+rVV10 at one k-point, without spin. A cell counts as relaxed if no force is over 0.15 eV/Å. A learned potential proposes how the ions follow a strain or a field, and directions in which it slides are pinned. That can leave one cell's modulus a fifth too high. The moduli are Voigt's averages, an upper bound. Neighbours are counted within 0.4 Å of the sum of their covalent radii but not across four-membered rings, and their means are over the atoms. The mean bond length averages each kind of bond's median. The formation energy is from the elements' crystals and molecules, whose runs had their own cutoff and k-meshes, with no correction. The electrons' responses are plain r²SCAN's. The spectrum is of independent electrons on a finer mesh, with the empty bands raised by HSE06's shift. Tauc's line is fitted where α is 100,000 to 400,000 per cm. The index is at 1550 nm, from that spectrum alone. The index leaves out the defects' absorption, below the Tauc gap or under 0.25 eV in r²SCAN. A nearly gapless cell's index can be a fifth from the others'.", "check_against_measurements": {"summary": "Against measurements on chalcogenide films and glasses, this method's mean error, and its root-mean-square error in a change, were: density 3% low and 4% (32 cases, and 1 with no value); Young's modulus 14% low and 20% (32 cases); index 7% high and 11% (18 cases); dielectric constant κ 4% high and 24% (8 cases, and 2 with no value); Tauc gap 22% low and 29% (27 cases). Over amorphous materials of all sorts, they were 1% high and 2% for 50 bond lengths, and 1% high and 13% for 53 coordination numbers. Between like materials the Tauc gap did no better than predicting no change. There were too few cases to judge dielectric constant κ. No formation energy or thermal conductivity was compared.", "properties": {"density": {"bar": "met", "least_change_taken_as_resolved": "10%"}, "Young's modulus": {"bar": "missed, with an error in a change of 20%, against a bar of 13% and 44% for predicting no change", "least_change_taken_as_resolved": "22%"}, "refractive index": {"bar": "missed, with an error in a change of 11%, against a bar of 3.5% and 22% for predicting no change", "least_change_taken_as_resolved": "13%"}, "mean bond length": {"bar": "missed, with an error in a change of 2.7% among films, against a bar of 2% and 22% for predicting no change", "least_change_taken_as_resolved": "4%"}, "mean coordination number": {"bar": "missed, with an error in a change of 13% (15% among films), against a bar of 10% and 69% for predicting no change", "least_change_taken_as_resolved": "17%"}}, "failed": {"Tauc gap, between like materials": "an error in a change of 29%, against a bar of 9% and 24% for predicting no change"}}, "atoms_in_the_cell": {"As": 34, "S": 25, "Se": 44}, "density_g_per_cm3": 3.921, "youngs_modulus_gpa": 11.845, "mean_coordination": 2.33, "mean_bond_length_angstrom": 2.359, "formation_energy_ev_per_atom": -0.027, "static_dielectric_constant": 10.294, "refractive_index": 2.683, "tauc_gap_ev": 1.767, "bulk_modulus_gpa": 12.476, "shear_modulus_gpa": 4.414, "electronic_dielectric_constant": 7.127, "hse06_gap_between_levels_at_gamma_ev": 1.545, "failures": [], "structure_from_the_learned_potential": {"cubic_cell_side_angstrom": 14.21, "positions_angstrom": {"As": [[6.36, 5.886, 9.869], [1.346, 5.059, 0.516], [12.173, 5.881, 13.163], [5.126, 11.886, 6.677], [1.317, 12.787, 6.853], [1.566, 5.38, 9.037], [5.608, 5.306, 1.698], [4.082, 8.797, 3.164], [3.265, 12.301, 9.842], [1.549, 9.593, 14.132], [7.674, 4.251, 7.052], [8.998, 3.669, 11.692], [4.648, 9.139, 9.228], [3.916, 7.363, 6.173], [11.244, 3.676, 6.673], [11.429, 1.838, 9.654], [7.189, 2.808, 3.992], [3.147, 1.285, 10.275], [8.106, 13.197, 11.0], [6.686, 7.539, 13.807], [11.862, 9.736, 8.016], [8.044, 10.254, 1.536], [4.433, 1.231, 5.829], [10.605, 10.368, 11.716], [1.23, 6.804, 3.938], [7.877, 14.159, 7.578], [1.42, 1.867, 13.327], [11.28, 1.635, 0.499], [10.918, 7.136, 5.707], [5.062, 10.927, 0.088], [10.778, 10.463, 4.353], [2.049, 2.424, 3.564], [0.642, 13.459, 2.384], [0.255, 8.077, 9.862]], "S": [[4.369, 0.57, 12.09], [12.319, 7.609, 7.398], [10.241, 5.052, 14.171], [4.742, 8.674, 14.201], [2.556, 5.679, 5.398], [8.103, 2.284, 10.057], [2.694, 14.196, 13.134], [7.274, 6.869, 1.706], [6.676, 6.189, 7.599], [4.781, 13.311, 8.443], [1.368, 7.382, 7.984], [2.722, 3.237, 0.433], [11.203, 3.474, 11.228], [7.055, 12.859, 5.906], [10.972, 0.368, 2.42], [2.619, 7.308, 2.232], [6.291, 2.602, 10.999], [12.926, 7.306, 0.552], [13.918, 5.902, 10.239], [8.803, 12.58, 8.943], [0.485, 11.452, 5.203], [13.364, 1.076, 10.591], [12.782, 2.918, 8.071], [1.994, 2.868, 11.372], [4.609, 10.79, 10.792]], "Se": [[4.808, 2.862, 9.368], [12.261, 5.151, 5.105], [10.232, 14.052, 11.862], [2.824, 9.285, 5.198], [10.565, 8.841, 9.85], [11.022, 8.378, 0.975], [5.596, 7.363, 4.427], [8.71, 5.883, 10.573], [2.005, 10.919, 8.262], [10.508, 1.847, 5.242], [9.059, 12.258, 0.698], [5.1, 3.427, 5.026], [0.009, 10.115, 1.799], [12.081, 8.416, 4.006], [2.138, 8.208, 11.325], [10.19, 0.101, 6.73], [6.475, 8.184, 10.498], [8.248, 10.977, 11.905], [6.264, 9.997, 7.626], [13.604, 4.022, 13.668], [13.338, 12.894, 4.221], [0.112, 1.589, 2.356], [9.212, 1.157, 13.558], [6.826, 3.219, 1.674], [9.929, 10.169, 6.603], [13.244, 13.13, 7.689], [2.917, 11.303, 1.069], [0.774, 2.187, 5.597], [9.812, 4.854, 8.204], [12.421, 11.196, 0.839], [0.708, 10.561, 12.224], [10.64, 3.683, 1.621], [10.032, 8.401, 13.042], [8.247, 4.872, 4.784], [8.551, 9.737, 3.83], [3.184, 6.058, 10.656], [8.96, 13.751, 2.549], [6.03, 11.288, 2.28], [5.453, 5.478, 13.488], [13.309, 13.15, 10.004], [0.363, 4.838, 2.752], [13.559, 13.244, 0.348], [2.588, 2.206, 7.108], [3.32, 0.303, 3.947]]}}, "structure_relaxed_by_dft": {"cubic_cell_side_angstrom": 14.244, "positions_angstrom": {"As": [[6.425, 5.997, 9.608], [1.003, 5.374, 0.484], [12.004, 5.914, 13.262], [5.074, 12.036, 6.697], [0.782, 12.942, 7.173], [0.912, 5.757, 8.544], [5.521, 5.277, 1.501], [3.951, 9.061, 2.857], [3.144, 12.381, 9.748], [1.847, 9.474, 13.5], [7.668, 4.601, 6.807], [8.741, 3.72, 11.413], [4.493, 9.157, 9.105], [3.819, 7.831, 5.987], [11.148, 3.709, 6.564], [11.259, 1.776, 9.711], [6.9, 2.932, 4.061], [3.805, 1.235, 11.185], [8.117, 12.85, 10.913], [6.879, 7.361, 13.748], [12.342, 9.424, 7.928], [8.1, 10.148, 1.748], [4.527, 1.727, 6.335], [10.974, 10.2, 11.612], [1.178, 7.1, 3.797], [8.064, 14.058, 7.605], [1.608, 2.049, 13.783], [11.016, 1.644, 0.208], [11.062, 7.089, 5.534], [5.44, 10.705, 13.942], [10.677, 10.436, 4.43], [2.26, 2.604, 3.872], [0.723, 13.555, 2.848], [0.233, 7.284, 11.2]], "S": [[4.894, 1.507, 13.174], [12.737, 7.378, 7.014], [9.92, 4.998, 13.863], [4.939, 8.517, 14.241], [2.41, 6.119, 5.443], [8.242, 2.683, 9.4], [3.355, 0.614, 14.167], [7.372, 6.635, 1.61], [6.862, 6.623, 7.418], [4.793, 13.409, 8.513], [0.764, 7.992, 9.117], [2.666, 3.834, 0.431], [10.995, 3.442, 11.221], [7.04, 12.919, 5.917], [10.965, 0.564, 2.307], [2.639, 7.341, 2.083], [6.752, 1.536, 10.156], [12.45, 6.792, 1.027], [13.879, 5.2, 10.246], [8.954, 12.383, 8.877], [14.073, 11.635, 5.574], [13.354, 1.452, 10.557], [12.576, 2.78, 7.92], [1.975, 2.451, 11.571], [4.312, 10.724, 10.734]], "Se": [[4.984, 2.975, 9.971], [12.199, 4.973, 4.821], [10.091, 14.022, 11.794], [2.669, 9.646, 4.863], [11.07, 8.552, 9.828], [11.025, 8.548, 1.007], [5.477, 7.714, 4.214], [8.632, 6.063, 10.669], [2.018, 11.052, 8.058], [9.905, 2.013, 5.34], [9.722, 11.814, 1.211], [4.987, 3.863, 5.217], [0.508, 9.7, 1.361], [12.094, 8.515, 3.818], [2.557, 6.64, 11.747], [10.239, 0.039, 6.507], [6.22, 8.194, 10.495], [8.564, 10.702, 11.81], [6.185, 10.111, 7.641], [13.486, 4.017, 13.759], [13.073, 13.151, 4.319], [0.403, 1.668, 2.603], [8.932, 0.98, 13.491], [6.449, 3.054, 1.739], [10.217, 9.841, 6.756], [12.969, 12.776, 8.499], [3.184, 11.482, 14.096], [0.909, 2.507, 5.85], [9.858, 5.133, 7.911], [13.037, 11.161, 0.839], [0.507, 10.234, 11.797], [10.244, 3.656, 1.307], [10.194, 8.364, 13.024], [8.19, 4.995, 4.478], [8.426, 9.667, 4.104], [3.107, 5.54, 9.716], [9.109, 13.739, 2.521], [6.097, 11.456, 1.962], [5.674, 5.307, 13.311], [13.486, 13.482, 10.648], [0.364, 4.984, 2.846], [14.064, 13.291, 0.618], [2.597, 2.703, 7.503], [3.538, 0.556, 4.527]]}}, "run_times": ["melt and quench on a learned NEP in LAMMPS, and an anneal on PET-MAD-S 1.6, 6 runs (97 to 103 atoms): 788 to 1,742 s each on 4 vCPUs (AMD EPYC, Intel Xeon).", "r²SCAN+rVV10 relaxation in VASP, 6 runs (97 to 103 atoms): 522 to 2,238 s each on 16 vCPUs (AMD EPYC, Intel Xeon).", "r²SCAN response to a field in VASP, 4 runs (97 to 103 atoms): 1,265 to 3,731 s each on 16 vCPUs (AMD EPYC, Intel Xeon).", "r²SCAN+rVV10 force constants in VASP, 4 runs (97 to 103 atoms): 603 to 763 s each on 16 vCPUs (AMD EPYC, Intel Xeon).", "r²SCAN+rVV10 elastic constants in VASP, 6 runs (97 to 103 atoms): 690 to 1,670 s each on 16 vCPUs (AMD EPYC, Intel Xeon).", "HSE06 levels in VASP, 4 runs (97 to 103 atoms): 146 to 267 s each on 16 vCPUs (AMD EPYC).", "r²SCAN optical spectrum in VASP, 4 runs (97 to 103 atoms): 422 to 827 s each on 16 vCPUs (AMD EPYC, Intel Xeon)."]}